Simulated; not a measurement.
{"layers_of": "MoCp", "formula": "MoC5H5", "series": "Only the coverage changes.", "abbreviations": {"Cp": "cyclopentadienyl, C5H5"}, "face": "Mo(321)", "about": "Part of a network of reactions for the thermal atomic layer deposition of Mo on itself. The slab was cut from the crystal at rev-vdW-DF2's lattice (a = 3.149 Å), and is 8.2 Å thick, with its lowest 45% of atoms held. It has narrow (110) terraces, between close-packed steps. In rev-vdW-DF2's tests of this slab with Cl, CO and an adatom, a finer k-mesh than the energies' moved an energy of adsorption by up to 0.02 eV (0.9%), a wider cell (where the site was the same) by 0.010 eV (0.5%), and more held layers by 0.007 eV (0.4%), where the percentages are of those energies' mean size.", "method": "Plane-wave PAW DFT in our DFT code. rev-vdW-DF2 made the structures and vibrations, from starts that learned potentials proposed, and r²SCAN+rVV10, optB88-vdW and RPBE are single points on those structures. optB88-vdW is close kin to rev-vdW-DF2, so their agreement shows little. RPBE has no dispersion, so it binds large fragments too weakly, to the slab and to each other. A star marks what is adsorbed. Energies are electronic, with no zero-point energy unless they say so. PET-MAD ran with D3 dispersion. The slab is Mo66, with its lowest 30 atoms held, in a cell of 1.11 nm² by 27.5 Å, with a dipole correction. Its k-mesh is 2×2 shifted for structures and 3×3 for energies, which are extrapolated from a Gaussian smearing of 0.2 eV. Each energy had a search for lower electronic states. rev-vdW-DF2's also tested for a magnet, and the other methods have spin only where it found one. Each layer is the lowest that was found with every copy whole and touching the slab, and with no atom of the slab over about 1.8 Å from its site. It has to repeat with the cell, so an order that doesn't fit is missed. Copies may not come within bonding distance, of about 1.25 single bonds, except by metal, Si or B atoms, or as bare P. Nothing here tests a layer against breaking up, or against a compound of the film. The cell holds only a few copies, and some counts can't pack evenly in it. So where the binding jumps, and by how much, depends on the cell as well as on the ligand. ", "known_errors": ["Against 9 binding energies of H, O and small molecules on Ru, Rh and Ir, derived from measurements, the mean absolute error was 0.33 eV (29% of the mean size) in rev-vdW-DF2, 0.49 (43%) in r²SCAN+rVV10, 0.33 (29%) in optB88-vdW and 0.29 (25%) in RPBE. In rev-vdW-DF2, all of them were too strong. RPBE's error is mostly that of NH₃ and two alkanes, which it binds too weakly or not at all. In rev-vdW-DF2, 7 differences between them of over 0.2 eV (0.61 on average) were 25% off, and 100% had the right sign. So rev-vdW-DF2 missed our pass mark (0.2 eV and 25%, with differences under 50% off and 85% right in sign). Trends between faces are barely tested. No measured case had a halogen, a precursor or a large ligand, or was on Mo or a compound.", "Against the 7 densest layers seen in vacuum on Ru and Rh, the mean absolute error was 0.10 of a layer (17% of the mean size) in rev-vdW-DF2, 0.14 (23%) in r²SCAN+rVV10, 0.10 (17%) in optB88-vdW and 0.08 (14%) in RPBE. Ours end where one more molecule binds by under 30 kT, partly at assumed temperatures, and Cl's and Br's were 56% and 31% too dense in rev-vdW-DF2, though slow sticking may limit the measured ones. Against 2 measured falls of binding with coverage on Ru, the mean absolute error was 0.18 eV (41% of the mean size) in rev-vdW-DF2, 0.15 (34%) in r²SCAN+rVV10, 0.18 (40%) in optB88-vdW and 0.07 (16%) in RPBE. So rev-vdW-DF2 met our pass mark (20% in the layers, and 0.2 eV and 50% in the falls). No measured case was of a large ligand, or on Mo or a compound.", "For 42 random fragments and faces, a search twice as long from another seed differed by 0.010 eV a copy on average over 216 counts (4% of their mean change with coverage), and 0.24 at worst, where no atom of the slab had moved by over 0.8 Å. Where one had, it was 0.037 eV a copy on average over 69 counts (11% of their mean change with coverage), and 0.23 at worst.", "In 54 random cases with no spin in the narrower cells, VASP's r²SCAN+rVV10 gave the changes in a copy's mean energy with coverage within 0.011 eV of this program's on average (2.4% of their mean size), and 0.05 eV at worst."], "search": "At each count the learned potential PET-MAD began 48 to 112 relaxations, of ordered and random arrangements and of changes to the lowest. Another learned potential also ranked the lowest, with short anneals. DFT relaxed up to 4 of each count, and a lower one may exist.", "reaction": "Mo(solid) + 5 CH4(g) → Mo(Cp)* + 7.5 H2(g)", "how_to_read": "A further copy's energy is the mean for those added since the row before. Structures have z from the clean slab's highest atom, and leave out H. Distances between copies leave out H.", "clean_face_in_rev-vdW-DF2": {"sides_Å": [[9.96, 0.0], [-1.99, 11.18]], "repeats_of_its_smallest_cell": 6, "work_function_eV": 4.45, "highest_atoms_Å": "Mo 5.02 -0.02 -2.32; Mo 5.02 9.29 -2.31; Mo 3.02 1.84 -2.32; Mo 7.01 7.43 -2.32; Mo -0.96 5.56 -2.31; Mo 1.03 3.70 -2.32; Mo 6.00 2.38 -1.45; Mo 7.99 0.52 -1.45; Mo 4.01 4.24 -1.45; Mo 7.99 9.83 -1.45; Mo 0.03 7.97 -1.45; Mo 2.02 6.10 -1.45; Mo 0.97 10.40 -0.74; Mo 2.96 8.54 -0.74; Mo 0.97 1.08 -0.74; Mo 4.95 6.67 -0.74; Mo 6.94 4.81 -0.74; Mo 8.93 2.95 -0.74; Mo 3.97 10.88 0.00; Mo 5.96 9.02 0.00; Mo 3.96 1.57 0.00; Mo 7.95 7.16 0.00; Mo -0.02 5.30 0.00; Mo 1.97 3.43 0.00"}, "layers": [{"copies": 1, "per_nm²": 0.9, "each_further_copy_eV": {"rev-vdW-DF2": 3.82, "r²SCAN+rVV10": 4.37, "optB88-vdW": 3.8, "RPBE": 5.19, "range": "1.39 eV, 32% of their mean size (0.57 eV without RPBE)", "signs": "agree"}, "in_rev-vdW-DF2": {"copies_by_their_bonds": {"Mo to 6 Mo": 1}, "bonds_to_the_slab_Å": {"Mo–Mo": "2.52 to 3.04"}, "mean_bader_charge_e": -0.04, "work_function_eV": 4.13, "largest_move_of_a_slab_atom_Å": 0.11, "structure_Å": "Mo 0.80 7.74 0.83; C 1.98 6.98 2.77; C 0.61 6.60 2.88; C -0.18 7.80 2.94; C 0.71 8.91 2.86; C 2.04 8.40 2.76"}}, {"copies": 2, "per_nm²": 1.8, "each_further_copy_eV": {"rev-vdW-DF2": 3.42, "r²SCAN+rVV10": 3.9, "optB88-vdW": 3.5, "RPBE": 5.27, "range": "1.85 eV, 46% of their mean size (0.48 eV without RPBE)", "signs": "agree"}, "mean_of_all_copies_eV": {"rev-vdW-DF2": 3.62, "r²SCAN+rVV10": 4.14, "optB88-vdW": 3.65, "RPBE": 5.23}, "in_rev-vdW-DF2": {"copies_by_their_bonds": {"Mo to 6 Mo": 1, "C to 1 Mo; H to 1 Mo; Mo to 6 Mo": 1}, "bonds_to_the_slab_Å": {"C–Mo": "2.48", "H–Mo": "2.14", "Mo–Mo": "2.63 to 3.17"}, "to_the_nearest_other_copy_Å": "2.85", "contacts_of_bonding_length_between_copies": {"Mo–Mo": 1}, "mean_bader_charge_e": -0.16, "work_function_eV": 3.79, "largest_move_of_a_slab_atom_Å": 0.14, "structure_Å": "Mo 1.00 7.63 0.97; C 2.51 6.34 2.30; C 1.17 6.06 2.72; C 0.63 7.26 3.27; C 1.62 8.28 3.17; C 2.78 7.71 2.57; Mo -1.09 9.55 0.92; C -2.03 11.44 1.85; C -2.96 10.33 1.98; C -2.39 9.41 2.93; C -1.13 9.93 3.34; C -0.91 11.17 2.70"}}, {"copies": 3, "per_nm²": 2.7, "each_further_copy_eV": {"rev-vdW-DF2": 3.9, "r²SCAN+rVV10": 4.45, "optB88-vdW": 3.87, "RPBE": 5.57, "range": "1.70 eV, 38% of their mean size (0.58 eV without RPBE)", "signs": "agree"}, "mean_of_all_copies_eV": {"rev-vdW-DF2": 3.71, "r²SCAN+rVV10": 4.24, "optB88-vdW": 3.72, "RPBE": 5.34}, "in_rev-vdW-DF2": {"copies_by_their_bonds": {"Mo to 6 Mo": 2, "C to 1 Mo; H to 1 Mo; Mo to 6 Mo": 1}, "bonds_to_the_slab_Å": {"C–Mo": "2.49", "H–Mo": "2.14", "Mo–Mo": "2.52 to 3.18"}, "to_the_nearest_other_copy_Å": "2.80 to 3.40", "contacts_of_bonding_length_between_copies": {"Mo–Mo": 1}, "mean_bader_charge_e": -0.18, "work_function_eV": 3.71, "largest_move_of_a_slab_atom_Å": 0.15, "structure_Å": "Mo 8.71 0.36 0.82; C 7.99 -0.41 2.95; C 9.32 0.07 3.15; C 9.34 1.46 2.88; C 8.02 1.86 2.49; C 7.18 0.70 2.53; Mo 3.01 5.75 0.98; C 4.54 4.46 2.29; C 3.22 4.18 2.73; C 2.68 5.38 3.30; C 3.67 6.40 3.18; C 4.82 5.83 2.55; Mo 0.96 7.66 0.93; C 0.02 9.54 1.87; C 1.14 9.27 2.71; C 0.92 8.02 3.36; C -0.33 7.50 2.95; C -0.91 8.42 2.00"}}, {"copies": 4, "per_nm²": 3.6, "each_further_copy_eV": {"rev-vdW-DF2": 4.91, "r²SCAN+rVV10": 5.34, "optB88-vdW": 4.92, "RPBE": 7.54, "range": "2.63 eV, 46% of their mean size (0.43 eV without RPBE)", "signs": "agree"}, "mean_of_all_copies_eV": {"rev-vdW-DF2": 4.01, "r²SCAN+rVV10": 4.52, "optB88-vdW": 4.02, "RPBE": 5.89}, "in_rev-vdW-DF2": {"copies_by_their_bonds": {"C to 1 Mo; Mo to 6 Mo": 1, "C to 1 Mo (×3); Mo to 6 Mo": 1, "Mo to 6 Mo": 1, "C to 1 Mo (×2); C to 3 Mo; H to 1 Mo; Mo to 6 Mo": 1}, "bonds_to_the_slab_Å": {"C–Mo": "2.31 to 2.60", "H–Mo": "2.09", "Mo–Mo": "2.51 to 3.44"}, "to_the_nearest_other_copy_Å": "2.60 to 2.66", "contacts_of_bonding_length_between_copies": {"Mo–Mo": 2}, "mean_bader_charge_e": -0.39, "work_function_eV": 3.51, "largest_move_of_a_slab_atom_Å": 0.17, "structure_Å": "Mo 6.77 11.39 1.01; C 6.28 9.70 2.53; C 7.71 9.85 2.53; C 8.02 11.13 3.06; C 6.80 11.76 3.42; C 5.73 10.90 3.10; Mo 2.97 5.82 0.89; C 4.07 3.01 2.58; C 3.06 2.08 2.26; C 1.79 2.76 2.33; C 2.06 4.12 2.64; C 3.49 4.30 2.79; Mo 1.23 7.75 1.00; C 2.37 9.24 2.45; C 0.97 9.41 2.66; C 0.47 8.21 3.25; C 1.56 7.31 3.42; C 2.73 7.93 2.89; Mo 7.05 2.23 0.83; C 8.97 5.14 2.33; C 7.78 5.57 1.59; C 6.76 4.47 1.76; C 7.38 3.50 2.67; C 8.70 3.92 2.95"}}, {"copies": 5, "per_nm²": 4.5, "each_further_copy_eV": {"rev-vdW-DF2": 6.86, "r²SCAN+rVV10": 7.58, "optB88-vdW": 7.12, "RPBE": 9.1, "range": "2.24 eV, 29% of their mean size (0.72 eV without RPBE)", "signs": "agree"}, "mean_of_all_copies_eV": {"rev-vdW-DF2": 4.58, "r²SCAN+rVV10": 5.13, "optB88-vdW": 4.64, "RPBE": 6.53}, "in_rev-vdW-DF2": {"copies_by_their_bonds": {"Mo to 6 Mo": 2, "C to 1 Mo (×3); C to 2 Mo; Mo to 6 Mo": 1, "C to 1 Mo; C to 3 Mo; H to 1 Mo; Mo to 6 Mo": 1, "C to 1 Mo (×2); H to 1 Mo (×2); Mo to 6 Mo": 1}, "bonds_to_the_slab_Å": {"C–Mo": "2.24 to 2.64", "H–Mo": "1.90 to 2.15", "Mo–Mo": "2.56 to 3.34"}, "to_the_nearest_other_copy_Å": "2.36 to 2.61", "contacts_of_bonding_length_between_copies": {"C–Mo": 6, "Mo–Mo": 4, "H–Mo": 1}, "mean_bader_charge_e": -0.4, "work_function_eV": 3.67, "largest_move_of_a_slab_atom_Å": 0.2, "structure_Å": "Mo 6.90 11.33 0.93; C 3.37 10.41 2.23; C 4.36 9.39 1.97; C 5.70 9.90 2.38; C 5.47 11.35 2.75; C 4.03 11.61 2.63; Mo 1.01 -1.42 0.99; C 0.69 0.27 2.74; C 1.98 0.99 2.87; C 2.44 0.88 4.16; C 1.47 0.15 4.93; C 0.42 -0.19 4.11; Mo 10.59 7.71 1.11; C 9.59 6.83 3.20; C 9.33 8.22 3.09; C 10.57 8.91 3.16; C 11.61 7.93 3.27; C 10.99 6.65 3.32; Mo 6.96 2.00 1.09; C 8.53 4.40 1.38; C 7.13 4.93 1.67; C 6.55 3.90 2.60; C 7.59 3.01 3.02; C 8.72 3.18 2.19; Mo 4.94 3.97 0.88; C 3.10 4.71 1.92; C 3.99 5.89 1.77; C 4.50 6.19 3.09; C 4.03 5.23 3.99; C 3.22 4.30 3.29"}}, {"copies": 6, "per_nm²": 5.4, "each_further_copy_eV": {"rev-vdW-DF2": 12.03, "r²SCAN+rVV10": 13.22, "optB88-vdW": 11.37, "RPBE": 13.15, "range": "1.85 eV, 15% of their mean size (1.85 eV without RPBE)", "signs": "agree"}, "mean_of_all_copies_eV": {"rev-vdW-DF2": 5.82, "r²SCAN+rVV10": 6.48, "optB88-vdW": 5.76, "RPBE": 7.64}, "in_rev-vdW-DF2": {"copies_by_their_bonds": {"C to 1 Mo; H to 1 Mo; Mo to 6 Mo": 3, "Mo to 2 Mo": 3}, "bonds_to_the_slab_Å": {"C–Mo": "2.33", "H–Mo": "2.05 to 2.06", "Mo–Mo": "2.34 to 3.18"}, "to_the_nearest_other_copy_Å": "2.51 to 2.52", "contacts_of_bonding_length_between_copies": {"Mo–Mo": 3, "C–Mo": 3}, "mean_bader_charge_e": -0.13, "work_function_eV": 4.04, "largest_move_of_a_slab_atom_Å": 0.16, "structure_Å": "Mo 8.89 0.35 1.02; C 8.82 2.51 1.63; C 7.64 1.88 2.15; C 8.05 0.93 3.13; C 9.48 0.99 3.24; C 9.95 1.94 2.32; Mo 4.90 4.07 1.02; C 4.84 6.23 1.63; C 3.66 5.61 2.15; C 4.06 4.66 3.13; C 5.49 4.70 3.24; C 5.97 5.65 2.32; Mo 0.96 7.77 1.02; C 0.88 9.94 1.62; C -0.28 9.32 2.17; C 0.15 8.37 3.14; C 1.58 8.42 3.22; C 2.04 9.38 2.29; Mo 3.85 2.22 2.36; C 2.72 1.78 4.82; C 3.89 2.46 5.23; C 5.00 1.80 4.67; C 4.54 0.64 3.97; C 3.11 0.64 4.06; Mo -0.17 5.95 2.33; C -1.27 5.50 4.89; C -0.10 6.18 5.31; C 1.01 5.55 4.71; C 0.54 4.42 3.97; C -0.88 4.40 4.09; Mo 5.89 9.66 2.37; C 4.77 9.23 4.83; C 5.95 9.91 5.23; C 7.05 9.25 4.66; C 6.58 8.09 3.97; C 5.16 8.08 4.08"}}, {"copies": 7, "per_nm²": 6.3, "each_further_copy_eV": {"rev-vdW-DF2": 4.77, "r²SCAN+rVV10": 5.16, "optB88-vdW": 5.05, "RPBE": 7.52, "range": "2.75 eV, 49% of their mean size (0.39 eV without RPBE)", "signs": "agree"}, "mean_of_all_copies_eV": {"rev-vdW-DF2": 5.67, "r²SCAN+rVV10": 6.29, "optB88-vdW": 5.66, "RPBE": 7.62}, "in_rev-vdW-DF2": {"copies_by_their_bonds": {"Mo to 6 Mo": 2, "Mo to 2 Mo": 2, "C to 1 Mo (×2); H to 1 Mo; Mo to 4 Mo": 1, "C to 1 Mo (×2); C to 2 Mo; H to 1 Mo; Mo to 5 Mo": 1, "C to 1 Mo (×2); C to 3 Mo; H to 1 Mo; Mo to 3 Mo": 1}, "bonds_to_the_slab_Å": {"C–Mo": "2.26 to 2.58", "H–Mo": "1.89 to 2.00", "Mo–Mo": "2.57 to 3.44"}, "to_the_nearest_other_copy_Å": "2.11 to 2.52", "contacts_of_bonding_length_between_copies": {"Mo–Mo": 4, "C–Mo": 12, "H–Mo": 1}, "mean_bader_charge_e": -0.26, "work_function_eV": 3.85, "largest_move_of_a_slab_atom_Å": 0.25, "structure_Å": "Mo 5.11 3.91 0.95; C 4.22 5.53 3.94; C 5.01 5.41 2.75; C 6.37 5.19 3.19; C 6.37 5.11 4.58; C 5.04 5.32 5.04; Mo 5.04 10.33 3.18; C 4.54 10.62 5.45; C 3.93 9.41 5.01; C 4.97 8.51 4.63; C 6.21 9.14 4.87; C 5.97 10.45 5.35; Mo 6.97 2.20 0.93; C 8.17 1.16 2.75; C 9.15 1.76 3.67; C 8.34 2.33 4.74; C 7.02 2.17 4.50; C 6.82 1.41 3.27; Mo 0.22 3.08 2.06; C 1.74 4.63 2.26; C 0.43 5.26 2.26; C -0.22 4.89 3.49; C 0.67 4.08 4.23; C 1.86 3.88 3.49; Mo 2.64 1.76 2.43; C 3.56 1.21 4.55; C 3.74 2.31 5.47; C 2.67 2.35 6.35; C 1.80 1.28 6.05; C 2.34 0.55 4.98; Mo 10.47 8.39 1.07; C 6.88 9.65 2.16; C 7.02 8.16 1.93; C 8.45 7.80 2.25; C 9.08 8.98 2.86; C 8.18 10.13 2.76; Mo -0.10 10.90 1.62; C 2.75 7.87 1.63; C 3.72 9.05 1.46; C 3.12 10.18 2.26; C 1.79 9.67 2.74; C 1.83 8.20 2.71"}}], "denser_layers": "The search stopped once further copies bound over 3.5 eV more weakly than a lone one on PET-MAD. The last rows may lie past any real saturation.", "unevenness": "In rev-vdW-DF2 these counts lie above patches of a thinner and a denser layer: 6 (3.63 eV a cell). Either the copies gather into islands, or the cell or the search missed a lower arrangement.", "lower_structures": ["In rev-vdW-DF2, with 6 in the cell, a start in which a copy broke up ended 3.59 eV a cell lower, so that layer is at best metastable."], "whether_the_methods_agree_on_further_copies": {"margin_eV": 0.05, "on_each_member's_sign": {"agree": 7, "disagree": 0}, "on_each_pair's_order": {"agree": 19, "disagree": 2}}, "run_times": ["a search for a fragment's layers with the learned potential PET-MAD (154 atoms): 4,867 s on 16 vCPUs (AMD EPYC).", "anneals by molecular dynamics, and relaxations with a learned potential, and not DFT, 7 runs (77 to 143 atoms): 111 to 133 s each on one shared H100.", "relaxations with a learned potential, and not DFT, 7 runs (77 to 143 atoms): 2 to 3 s each on one shared H100.", "rev-vdW-DF2 relaxation of a slab in our DFT code, 28 runs (66 to 143 atoms): 29 to 733 s each on 16 vCPUs (AMD EPYC, Intel Xeon).", "rev-vdW-DF2 single point on a slab in our DFT code, with a search for lower electronic states, 9 runs (66 to 143 atoms): 27 to 766 s each on 16 vCPUs (AMD EPYC).", "r²SCAN+rVV10 single point on a slab in our DFT code, with a search for lower electronic states, 8 runs (66 to 143 atoms): 185 to 323 s each on 16 vCPUs (AMD EPYC).", "optB88-vdW single point on a slab in our DFT code, with a search for lower electronic states, 8 runs (66 to 143 atoms): 40 to 130 s each on 16 vCPUs (AMD EPYC).", "RPBE single point on a slab in our DFT code, with a search for lower electronic states, 8 runs (66 to 143 atoms): 35 to 107 s each on 16 vCPUs (AMD EPYC)."]}